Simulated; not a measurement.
{"formula": "Ca2CuSi3", "space_group": "Fmmm", "property": "orbital make-up of the electronic states", "method": {"name": "r²SCAN, with Löwdin's projections of the states", "program": "our DFT code", "known_error": "In our tests on 61 crystals, our DFT code and VASP agreed within 0.05 eV on a centre and 1 point on a share nine times in ten, but another choice of orbitals often changes a share by 10 to 60% of itself, and typically moves a centre by 0.1 eV, or by 0.3 for an early metal's d and 0.7 for a metal's p."}, "notes": ["Our DFT code projects the states on free atoms' orbitals, made orthogonal by Löwdin's method, and our own script averages over energy, so counts and shares are approximate.", "A shell's centre is the mean energy of the middle 80% of its filled states, over all its element's atoms, and its marks are the means around their 10% and 90% points. Its count includes its share of the bonds, so a formally empty shell has one too.", "Energies are from the Fermi level, and states are counted down to −12 eV, or −17 for Si 3p. A shell may have gaps between its marks, so its centre is a mean and needn't be a level. Weight in a distant band can pull a mark far out, and the centre too.", "Densities of states are of both spins, and are converged to about 5%, except beside narrow peaks and in dips. Those at the Fermi level are averaged over about 0.1 eV, so beside a steep edge they take in its tail.", "The rest of the states lies in shells that aren't named, such as most elements' outer s, or in no orbital, as between the atoms. Most metals' empty p shells aren't projected on, so their neighbours' counts and shares take in part of that weight.", "The empty d shell of Ca is projected on for the shares, and not for the counts.", "The d shell of Ca is wide enough to take in part of the neighbours' states, so its weight at the Fermi level can be too high."], "values": {"filled_shells": {"Cu 3d": {"electrons_per_atom": 9.8, "centre_eV": -3.6, "lower_mark_eV": -4.4, "upper_mark_eV": -2.6}, "Si 3p": {"electrons_per_atom": 3.5, "centre_eV": -3.02, "lower_mark_eV": -6.9, "upper_mark_eV": -0.8}}, "states_at_the_fermi_level_per_eV_per_atom": 0.13, "mean_states_per_eV_per_atom_in_ranges_from_the_fermi_level": {"−1.5 to 0 eV": 0.36, "−0.3 to 0 eV": 0.21, "0 to 0.3 eV": 0.13, "0 to 1.5 eV": 0.28}, "shares_at_the_fermi_level_percent": {"Si 3p": 48, "Ca 3d": 36, "Cu 3d": 4, "the rest": 12}, "states_at_the_fermi_level_per_eV_per_atom_of_its_element": {"Ca 3d": 0.14, "Cu 3d": 0.03, "Si 3p": 0.13}}, "structure": {"cell": {"a": 8.027, "b": 8.687, "c": 13.907}, "sites": [["Ca", "8f", 0.25, 0.25, 0.25], ["Ca", "8h", 0, 0.2458, 0], ["Cu", "8i", 0, 0, 0.3332], ["Si", "8i", 0, 0, 0.1683], ["Si", "16n", 0.2461, 0, 0.4159]], "relaxed_in": "r²SCAN", "starting_structure": "a calculated one, made by putting other elements into a structure from the Materials Project or the Crystallography Open Database and relaxing it with the learned potential PET-OMat"}, "ground_state": {"method": "r²SCAN", "program": "our DFT code", "energy_above_hull_meV_per_atom": 0, "magnetic_order": "none"}, "notes_on_the_results": {"notes": ["Within 1.5 eV of the Fermi level the density of states, per eV and atom and averaged over about 0.1 eV, is highest (0.51) at −1.05 eV. Within 1.5 eV of the Fermi level it is lowest (0.12) at +0.10 eV."]}, "run_times": {"this_property": ["Our DFT code, r²SCAN single point with density of states, 2 runs (12 atoms, 7×7×7 k-mesh, 12×12×12 k-mesh for the density of states): 30 to 32 s each on 16 vCPUs (AMD EPYC).", "Of these, the runs added for the analysis of the shells (methods run: r²SCAN) used 8.0 vCPU-minutes.", "Of these, the runs added for the analysis of the Fermi level (methods run: r²SCAN) used 8.5 vCPU-minutes.", "A calculation may also rest on runs that weren't added for it."]}}